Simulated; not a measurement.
{"property": "adsorption energy", "adsorbate": "EtCOOH", "adsorbate_name": "propionic acid", "adsorbate_formula": "C3H6O2", "surface": "TiN(111), with a full layer of NH in the places of the next N", "series": ["Adsorption of the carboxylic acids, RCOOH, on TiN(111), with a full layer of NH in the places of the next N, changing the group R", "Adsorption of ethyl compounds, EtX, on TiN(111), with a full layer of NH in the places of the next N, changing the head group X", "Adsorption of EtCOOH on TiN(111), changing how the surface is ended"], "definition": "The energy of the slab with one adsorbate, less those of the relaxed clean slab and the free adsorbate, so that a negative one means binding. It has no zero-point, thermal or spin–orbit term.", "method": "Plane-wave PAW DFT, with a dipole correction and Gaussian smearing of 0.2 eV, extrapolated to none. r²SCAN+rVV10 relaxed the slabs at a cutoff of 570 eV with a shifted 2×2 mesh, and their energies are single points with a shifted 3×3 mesh. rev-vdW-DF2 and vdW-DF2 each relaxed the lowest structure and its references again, with no search of its own (so a looser form may be lower in it) and with the slab scaled to its own lattice, at 510 eV (570 for vdW-DF2). The free adsorbate is in a box, at Γ with 0.01 eV of smearing, relaxed from a conformer that the learned potential OrbMol chose. The DFT code's cutoffs are the middle of a smooth edge, and its single points have its search for lower electronic states. The slab's runs have no spin.", "slab": "The slab was cut from the bulk crystal, with 7 atomic layers, of which 4 are Ti. The lowest 3 are held at the bulk's places. A held layer of O covers its back. Its cell has 48 Ti, 48 N, 12 H and 12 O, and one adsorbate on one side, which is 1.08 per nm².", "search": "The learned potential PET-MAD with D3 and another learned potential proposed poses from 240 starts and 48 further moves. DFT took a few steps in 10 trials, and went on to relax 4. The search was for the whole molecule, and didn't look for its reactions, whose products may lie much lower. Starts were put in contact, so a barrier may lie between the gas and a structure here.", "known_errors": "This sort of face wasn't checked against measurements. On others r²SCAN+rVV10 mostly bound small adsorbates too strongly, with mean errors of 23% for atoms, radicals and CO on bare metals, 31% for other molecules there and 41% on bare conducting compounds. Against the RPA on its own structures, on Cu, Ru, Mo and TiN, r²SCAN+rVV10 bound molecules more strongly by 0.42 eV on average (44%, in 38 cases), and atoms and radicals by 0.45 eV (12%, in 17). rev-vdW-DF2 did so by 21% and 13%. In 70 random cases, two searches that were at least as thorough as this one differed by over 0.05 eV in five (by up to 1.2 eV, or about 50%), and in a sixth only one of them found a minimum with the molecule whole. So a lower structure is missed in a few per cent or more. In 25 cases, 1.3 to 2 times the area moved the energy by 0.02 eV on average (1%), and 0.19 at most. On ten metallic faces two more held layers moved CO's and O's energies by 0.06 eV on average (2%), and by 0.13 at most.", "notes": ["The full, ordered layer is an idealised ending."], "adsorption_energy_eV": {"r²SCAN+rVV10": -0.58, "rev-vdW-DF2": -0.49, "vdW-DF2": -0.39}, "agreement": "The 3 functionals agree on the sign. They span 0.19 eV, or 33% of r²SCAN+rVV10's value.", "log10_of_the_desorption_rate_per_s": {"about": "Only an estimate, which takes the binding energy for the barrier. Its prefactor of 1e16 per second is assumed, and could be off by two or three powers of ten. Each 0.1 eV of error in the energy is about another, and r²SCAN+rVV10 mostly binds too strongly, so the true rate is probably higher, and may lie outside the range. A reaction may come first.", "150 °C": {"r²SCAN+rVV10": 9, "range_over_the_functionals": [9, 11]}, "300 °C": {"r²SCAN+rVV10": 11, "range_over_the_functionals": [11, 13]}}, "in_r²SCAN+rVV10": {"geometry": {"about": "A bond here is a distance within 0.4 Å of the sum of two covalent radii, or 0.3 Å with H.", "binding": "No atom of it is within bonding distance of the surface. It donates 1 hydrogen bond and accepts 1 hydrogen bond.", "hydrogen_bonds_ang": [{"adsorbate O–H···N": 1.87}, {"surface N–H···O": 2.02}], "height_of_its_lowest_O_over_the_outermost_N_ang": 2.44, "its_most_changed_bonds_free_and_adsorbed_ang": {"O–H": [[0.968, 0.999]], "C–O": [[1.356, 1.334], [1.204, 1.215]]}, "largest_move_in_the_slab_but_for_H_ang": {"Ti": 0.05}, "shortest_distance_to_its_periodic_images_ang": 7.58}, "parts_of_the_energy_eV": {"straining_the_slab": 0.14, "straining_the_adsorbate": 0.04, "joining_the_two_in_those_shapes": -0.76}, "rVV10's_term_within_the_whole_eV": -0.22, "bader_charges_e": {"net_on_the_adsorbate's_atoms": -0.04, "at_its_closest_bonds_before_and_after": {"adsorbate H (which had bonds to 1 O)": [0.59, 0.63], "surface N (which had bonds to 1 H and 3 Ti)": [-1.45, -1.52], "surface H (which had bonds to 1 N)": [0.35, 0.41], "adsorbate O (which had bonds to 1 C)": [-1.23, -1.24]}}, "dipole_of_the_free_adsorbate_debye": 1.65, "work_function_clean_and_covered_eV": [2.49, 2.5], "d_band_centre_of_the_clean_site_from_the_fermi_level_eV": {"Ti": 1.08}, "other_relaxed_structures": [{"binding": "No atom of it is within bonding distance of the surface. It accepts 3 hydrogen bonds.", "energy_from_the_same_zero_eV": -0.49}], "structure": {"about": "In Å, from the slab's nearest atom, with z along the outward normal.", "cell_ang": [[10.347, 0.0, 0.0], [-5.174, 8.961, 0.0], [0.0, 0.0, 31.0]], "adsorbate": ["C 0.22 -0.29 4.78", "C 1.38 -0.14 3.81", "C 0.94 -0.08 2.37", "O -0.22 -0.14 2.00", "O 1.98 0.03 1.54", "H 0.58 -0.32 5.80", "H -0.48 0.55 4.68", "H -0.34 -1.20 4.58", "H 1.96 0.77 4.00", "H 2.10 -0.96 3.90", "H 1.65 0.05 0.59"], "nearest_atoms_of_the_slab": ["H 0.00 0.00 0.00", "N 0.51 0.04 -0.89", "H 3.15 1.58 0.10", "H 3.15 -1.51 0.10", "N 3.09 1.54 -0.91", "N 3.09 -1.46 -0.91", "H -2.06 -1.41 0.10", "Ti 1.36 1.53 -1.96", "Ti 1.36 -1.45 -1.96", "H -2.07 1.47 0.10", "H 0.47 3.00 0.11", "H 0.47 -2.94 0.11", "Ti 3.95 0.04 -1.98", "N 0.49 3.02 -0.90", "N 0.49 -2.94 -0.90", "N -2.08 -1.45 -0.92", "N 2.22 0.04 -3.20", "N -2.08 1.53 -0.92", "Ti -1.24 0.04 -2.03"]}}, "as_the_other_functionals_relaxed_it": {"rev-vdW-DF2": {"lattice_longer_by_percent": 0.1, "distance_from_its_H_to_Ti_ang": 2.98}, "vdW-DF2": {"lattice_longer_by_percent": 2.5, "distance_from_its_H_to_H_ang": 1.9}}, "orbital_levels_from_the_vacuum_eV": {"about": "An empty level within 1.2 eV of the vacuum is left out.", "r²SCAN+rVV10": {"free_adsorbate": {"highest_filled": -6.78}}}, "runs_below": "They are those on the slab with its adsorbate, and any that ran out of memory. The references' had like inputs, and are left out with their warnings. The first steps were stopped after six on purpose, which the DFT code can call a failure.", "run_times": ["relaxations with a learned potential, and not DFT (131 atoms): 48 s on one shared H100.", "search for poses with the learned potential PET-MAD-S 1.6.0 and D3 (131 atoms): 1,852 s on 16 vCPUs (AMD EPYC).", "r²SCAN+rVV10 first steps from several poses in the DFT code, 3 runs (131 atoms): 606 to 1,059 s each on 8 vCPUs (AMD EPYC).", "r²SCAN+rVV10 relaxation, 4 runs (131 atoms): 120 to 3,709 s each on 8 vCPUs (Intel Xeon).", "run in the DFT code that needed more memory, 2 runs: 398 to 545 s each on 8 vCPUs (AMD EPYC).", "r²SCAN+rVV10 single point (131 atoms): 446 s on 16 vCPUs (AMD EPYC).", "r²SCAN+rVV10 single point (131 atoms): 423 s on 8 vCPUs (AMD EPYC).", "rev-vdW-DF2 relaxation (131 atoms): 1,045 s on 8 vCPUs (Intel Xeon).", "rev-vdW-DF2 single point (131 atoms): 166 s on 8 vCPUs (Intel Xeon).", "vdW-DF2 relaxation (131 atoms): 1,387 s on 8 vCPUs (Intel Xeon).", "vdW-DF2 single point (131 atoms): 193 s on 16 vCPUs (Intel Xeon)."]}